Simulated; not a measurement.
{"series": "Knocking H, kicked with any ligands of its own, off Si(111), with one H on each top Si atom, along the normal, after a modification (2 in the cell, or 1.7 per nm²)", "what_changes": "the modifier, and with it the site", "about": "These values are gathered from the members' own records, and the series may have further members that aren't given here. A pair of members is compared in the methods that have both. The methods disagree on it if two put it in opposite orders, each by more than any stated margin, and it's otherwise too close to tell if one is within that margin. Signs are counted likewise. A percentage is null where the mean size is within the margin. Agreement between methods doesn't show that they're right.", "quantities": [{"quantity": "the least kick that takes it off, in eV", "methods_and_checks": ["Molecular dynamics in r²SCAN in VASP, on few k-points, with each threshold found to within 3%. Where surfaces are compared, each has one site, chosen for its few bonds to the host, and beside a foreign atom if any is. It needn't be the easiest site. A group's atoms all get the same velocity, and the threshold for a recoil of just one of them could be quite different. A sample was searched again in other functionals. Three thresholds in r²SCAN were checked against electron-beam damage. A threshold's largest part is the energy to free an atom, which was checked by 24 elements' cohesive energies, without zero-point or spin–orbit terms. In r²SCAN those are a mean of 0.36 eV (6%) off, and the differences between elements 0.51 eV (25%), of which 94% have the right sign. The three thresholds meet the marks that were set beforehand, but those differences miss theirs, of 20%, so a comparison between elemental solids is rough."], "members": [{"member": "added H: H from atom 72, with 1 bond to Si", "r²SCAN": 3.5}, {"member": "added HCl: H from atom 64, with 1 bond to Si", "r²SCAN": 4.02}, {"member": "added HF: H from atom 73, with 1 bond to Si", "r²SCAN": 4.36}]}, {"quantity": "the frozen removal energy, in eV", "methods_and_checks": ["In VASP, on few k-points. The energy to take the kicked atoms far away with every atom frozen, theirs and the slab's, as single points on the r²SCAN structure. The slab and the free atoms are each neutral, and each the lowest that a few starting spins led to. The other methods start from r²SCAN's electronic states, and only rVV10 has long-range dispersion. Nothing relaxes, so it's more than a desorption energy. It can't be measured."], "members": [{"member": "added H: H from atom 72, with 1 bond to Si", "r²SCAN": 3.45, "r²SCAN+rVV10": 3.46, "PBEsol": 3.47, "RPBE": 3.3, "HSE06": 3.45}, {"member": "added HCl: H from atom 64, with 1 bond to Si", "r²SCAN": 3.65, "r²SCAN+rVV10": 3.66, "PBEsol": 3.65, "RPBE": 3.48, "HSE06": 3.63}, {"member": "added HF: H from atom 73, with 1 bond to Si", "r²SCAN": 3.9, "r²SCAN+rVV10": 3.91, "PBEsol": 3.86, "RPBE": 3.71, "HSE06": 3.87}], "agreement": {"margin": 0.1, "all methods": {"on_each_member's_sign": {"agree": 3, "disagree": 0}, "on_each_pair's_order": {"agree": 3, "disagree": 0}}, "r²SCAN+rVV10 against r²SCAN": {"on_each_member's_sign": {"agree": 3, "disagree": 0}, "on_each_pair's_order": {"agree": 3, "disagree": 0}, "mean_difference": 0.01, "mean_absolute_difference_as_percent_of_the_mean_size": 0.3, "mean_absolute_difference_in_changes_between_members_as_percent_of_their_mean_size": 0.0}, "PBEsol against r²SCAN": {"on_each_member's_sign": {"agree": 3, "disagree": 0}, "on_each_pair's_order": {"agree": 3, "disagree": 0}, "mean_difference": -0.00667, "mean_absolute_difference_as_percent_of_the_mean_size": 0.5, "mean_absolute_difference_in_changes_between_members_as_percent_of_their_mean_size": 13.3}, "RPBE against r²SCAN": {"on_each_member's_sign": {"agree": 3, "disagree": 0}, "on_each_pair's_order": {"agree": 3, "disagree": 0}, "mean_difference": -0.17, "mean_absolute_difference_as_percent_of_the_mean_size": 4.6, "mean_absolute_difference_in_changes_between_members_as_percent_of_their_mean_size": 8.9}, "HSE06 against r²SCAN": {"on_each_member's_sign": {"agree": 3, "disagree": 0}, "on_each_pair's_order": {"agree": 3, "disagree": 0}, "mean_difference": -0.0167, "mean_absolute_difference_as_percent_of_the_mean_size": 0.5, "mean_absolute_difference_in_changes_between_members_as_percent_of_their_mean_size": 6.7}}}]}